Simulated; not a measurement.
{"formula": "CuGaS2", "space_group": "I-42d", "property": "the electronic and static permittivities, Born charges and optical vibrations at Γ", "method": {"name": "the dielectric response, starting from the crystal as relaxed in PBE+D3", "program": "our DFT code", "run_in": "PBE+D3", "as_run": ["Our DFT code calculated the response to a field and the vibrations at Γ by perturbation theory in PBE+D3, for the relaxed crystal. The k-mesh may be coarse for the vibrations. It wasn't refined further, since a small error in their forces would change the static permittivity by under 4%."], "by_quantity": ["birefringence: PBE+D3, of the electrons alone, at long wavelengths; in size", "refractive index: PBE+D3, of the electrons alone, at long wavelengths"], "in_general": "Perturbation theory gives the electronic permittivity and, except in most magnets, the Born charges. Where it can't take the ground state's functional, another stands in. Harmonic vibrations give the ions' part. Against measurements, r²SCAN's electronic permittivity was typically 5% off (HSE06's 2%), at worst 31% high or 66% low, and the top frequency 3%. Across 120 crystals, r²SCAN's static permittivity was typically 4% off below 20, and 21% above. Our DFT code gives the electrons' response and force constants. A repeat uses VASP. Our own scripts take slopes where runs give only forces or Berry phases, impose symmetry and sum rules, find the modes, and apply Gonze and Lee's formulas.", "caveats": ["In our tests r²SCAN's ε∞ was 7% above measurement in GaAs, but 29% in Cu₂O, whose band edge has d states."]}, "caution": "Some of these results are doubtful; see the notes after them.", "structure": {"cell": {"a": 5.302, "c": 10.506}, "sites": [["Cu", "4a", 0, 0, 0], ["Ga", "4b", 0, 0, 0.5], ["S", "8d", 0.247, 0.25, 0.125]], "relaxed_in": "PBE+D3", "starting_structure": "a measured one from the Crystallography Open Database"}, "values": {"electronic_permittivity": 8.58, "static_permittivity": 10.9, "refractive_index": 2.928, "birefringence": 0.0, "lowest_optical_vibration_at_Γ_in_cm⁻¹": 79, "highest_vibration_at_Γ_without_the_longitudinal_shift_in_cm⁻¹": 359, "highest_vibration_at_Γ_with_the_longitudinal_shift_in_cm⁻¹": 384}, "notes_on_the_results": {"notes": ["Our DFT code calculated the response to a field and the vibrations at Γ by perturbation theory in PBE+D3, for the relaxed crystal. The k-mesh may be coarse for the vibrations. It wasn't refined further, since a small error in their forces would change the static permittivity by under 4%.", "Electronic permittivity ε∞, with the ions held: 8.57 in the plane of a and b and 8.58 along c, with a mean of 8.58. Well below the gap and above the vibrations, the mean gives a refractive index of 2.928, and the birefringence is 0.000. In PBE+D3, whose gaps are usually too narrow, the least direct gap is only 0.84 eV, so the index and the figures that follow from it may be too large. In our tests r²SCAN's ε∞ was 7% above measurement in GaAs, but 29% in Cu₂O, whose band edge has d states.", "Born charges in e, as means over directions: Cu +0.66, Ga +2.74, S −1.70 (principal values −2.65, −1.44 and −1.00).", "Static permittivity, with the ions free and the cell held: 10.6 in the plane of a and b and 11.4 along c, with a mean of 10.9. Of the 2.33 that the ions add to the mean, 0.68 comes from the vibration at 329 cm⁻¹ (kinetic energy 69% S and 29% Ga), 0.50 from that at 278 cm⁻¹ (76% S and 17% Cu) and 0.49 from that at 265 cm⁻¹ (72% S and 19% Cu). The lowest vibration that adds 0.1 or more is at 98 cm⁻¹ (48% Cu, 39% Ga and 13% S), and adds 0.11. The polar vibrations' mean frequency, weighted by what each adds and taken over inverse squares, is 257 cm⁻¹.", "Optical vibrations at Γ, without the longitudinal shift, in cm⁻¹: 79* (×2), 98*, 107, 116* (×2), 174* (×2), 198, 265*, 278* (×2), 303, 310, 329* (×2), 342, 351* (×2), 356, 359*. Those marked * are infrared-active. The lowest one's kinetic energy is 71% Cu, 18% S and 11% Ga, and the highest one's 83% S and 16% Ga. With the field that a long polar wave brings, the highest frequency in any direction is 384 cm⁻¹, and that vibration's kinetic energy is 78% S and 22% Ga."], "on_the_method": {"caveats": ["In PBE+D3, whose gaps are usually too narrow, the least direct gap is only 0.84 eV, so the index and the figures that follow from it may be too large."]}}, "run_times": {"this_calculation": ["Our DFT code, PBE+D3 DFPT Γ-point phonons, permittivity and Born charges with their ground state (8 atoms, 147 k-points, 1,200-point k-mesh for the field's response in a reduced basis): 13 min on 16 vCPUs (Intel Xeon)."]}}